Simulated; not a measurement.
{"material": "amorphous La₂Hf₂O₇", "defect": "holes trapped by the film itself, singly and as a closed-shell pair", "method": "These results are calculated by density functional theory, in the hybrid HSE06 unless a key names another functional. The film is modelled by 6 periodic cells, with no surface, which were chosen from 8 for a low energy and a wide gap. First the learned potential PET-MAD-S 1.6 quenched them from the melt at about 80 K/ps, with springs to keep hot anions from pairing. r²SCAN then aged each by keeping whichever of over 100 local disturbances lowered it, and r²SCAN+rVV10 relaxed it to zero stress. Plain r²SCAN then relaxed its atoms once more. Each site is one cell, with the deepest trap that was found in it at each charge. A pair can lie elsewhere than a single carrier, or switch several bonds, so U needn't be one trap's. Our plane-wave PAW DFT code relaxed each charge at fixed volume and spin, first in r²SCAN (500 eV) from distorted starts and from the neighbouring charges' structures, and then in HSE06 (450 eV) from the best of those, at Γ. Spin–orbit coupling and zero-point motion are left out. Charged cells have Kumagai and Oba's correction, and vertical levels that of Gake et al., both in our own code, with the film's dielectric constants from perturbation theory in r²SCAN, at Γ in one to three of its cells.", "known_error": "In our tests, mostly on vacancies, H and main-group guests in oxides and nitrides, a site's thermodynamic level in HSE06 moved by 0.05 eV in VASP at the same structures (root mean square), by 0.2 in a cell four times as large, and by 0.2 with 60% more starts, which moved a mean of six sites by 0.1. Most hardly moved, and a few by 1 eV or more. Those starts moved HSE06's vertical levels by 0.4 eV, and formation energies in both HSE06 and r²SCAN by 0.2, apart from two sites in Si₃N₄. Where we compared them, HSE06's gaps of such cells lay from about 1.5 eV under measured ones (SiO₂ and AlN) to about 1 over (Nb₂O₅), so whether a level near an edge is in a real film's gap isn't settled.", "check_against_measurements": "In HSE06, eleven vertical levels in amorphous oxides were 0.9 eV from measured absorption, photoemission and detrapping energies (root mean square), which misses our bar of 0.6, though an absorption also has the attraction that these leave out. The error in a change was 1.2 eV, against 2.1 for predicting none. HSE06's thermodynamic levels in two silicate glasses failed against redox potentials in melts: under 80% of pairs were in order, and changes were worse than predicting none. A melt compensates each charge and these cells don't, and the errors follow the defect's charge, by about 1 eV for each unit.", "definitions": "A level is the Fermi level at which two relaxed charges are equal in energy, whatever barrier lies between them. A vertical level keeps the atoms of its first charge, and has no attraction between electron and hole. Each method's edges are its own highest filled and lowest empty levels of the same cell with nothing added. They can be tail states, and they and the film's own traps can lie on the miscoordinated atoms that a fast quench leaves. U is the level at which a charge gains an electron less that at which it loses one. A carrier counts as spread if under about half of it lies in a sphere of 15 atoms' volume. So small a cell can't hold a shallow, hydrogen-like state. A state with no unpaired electron is spin-restricted. Each method has its own state of each charge, which is the lowest that it found, except that one with a spread carrier has to be 0.7 eV lower to count. Charges that weren't tried can be lower, as the film itself can trap further carriers. A bond is any contact within 0.45 Å of the covalent radii's sum that no third atom bridges at over 80°.", "charges_tried": ["+2", "+1", "0"], "sites": 6, "levels": [{"charges": "+2/+1", "above_valence_edge_in_hse06_ev": {"mean": 1.61, "standard_deviation": 0.13, "sites": 6}, "below_conduction_edge_in_hse06_ev": {"mean": 3.72, "standard_deviation": 0.11, "sites": 6}, "above_valence_edge_by_site_in_hse06_ev": [1.51, 1.49, 1.62, 1.53, 1.69, 1.83], "above_valence_edge_in_r2scan_ev": {"mean": 0.63, "standard_deviation": 0.11, "sites": 6}}, {"charges": "+1/0", "above_valence_edge_in_hse06_ev": {"mean": 0.78, "standard_deviation": 0.09, "sites": 6}, "below_conduction_edge_in_hse06_ev": {"mean": 4.55, "standard_deviation": 0.09, "sites": 6}, "above_valence_edge_by_site_in_hse06_ev": [0.83, 0.62, 0.8, 0.85, 0.75, 0.86], "above_valence_edge_in_r2scan_ev": {"mean": 0.14, "standard_deviation": 0.05, "sites": 6}}, {"charges": "+2/0", "above_valence_edge_in_hse06_ev": {"mean": 1.2, "standard_deviation": 0.09, "sites": 6}, "below_conduction_edge_in_hse06_ev": {"mean": 4.14, "standard_deviation": 0.08, "sites": 6}, "above_valence_edge_by_site_in_hse06_ev": [1.17, 1.05, 1.21, 1.19, 1.22, 1.35], "above_valence_edge_in_r2scan_ev": {"mean": 0.39, "standard_deviation": 0.07, "sites": 6}}], "vertical_levels": [{"from_charge": "+1", "to_charge": "0", "above_valence_edge_in_hse06_ev": {"mean": 2.45, "standard_deviation": 0.18, "sites": 6}, "below_conduction_edge_in_hse06_ev": {"mean": 2.88, "standard_deviation": 0.09, "sites": 6}, "above_valence_edge_by_site_in_hse06_ev": [2.31, 2.2, 2.5, 2.63, 2.68, 2.41]}], "u_by_charge_in_hse06_ev": {"+1": {"mean": -0.83, "standard_deviation": 0.12, "sites": 6}}, "states_in_hse06": [{"charge": "+2", "sites_by_where_its_carriers_lie": {"bound": 6}, "sites_where_it_is_the_lowest_of_the_charges_tried_somewhere_in_the_gap": 6, "sites_by_unpaired_electrons": {"0": 6}, "sites_with_a_new_bond_between_anions": {"O–O": 6}}, {"charge": "+1", "sites_by_where_its_carriers_lie": {"bound": 6}, "sites_where_it_is_the_lowest_of_the_charges_tried_somewhere_in_the_gap": 0, "sites_by_unpaired_electrons": {"1": 6}, "sites_by_element_with_most_spin": {"O": 6}}, {"charge": "0", "sites_where_it_is_the_lowest_of_the_charges_tried_somewhere_in_the_gap": 6, "sites_by_unpaired_electrons": {"0": 6}}], "film": {"cells": 6, "atoms_in_a_cell": {"Hf": 20, "La": 20, "O": 70}, "atoms_of_all_its_cells_by_number_of_bonds_in_r2scan": {"Hf": {"5": 11, "6": 97, "7": 12}, "La": {"5": 4, "6": 22, "7": 49, "8": 41, "9": 4}, "O": {"2": 1, "3": 117, "4": 283, "5": 19}}, "density_in_r2scan_rvv10_g_per_cm3": 7.65, "static_dielectric_constant_in_r2scan": 21.95, "electronic_dielectric_constant_in_r2scan": 4.19, "gap_in_hse06_ev": 5.33, "gap_in_r2scan_ev": 4.24}, "run_times": ["a batch of r²SCAN relaxations in our DFT code, 83 runs (110 atoms): 16 to 635 s each on 16 vCPUs (AMD EPYC).", "a batch of HSE06 relaxations in our DFT code, 37 runs (110 atoms): 67 to 2,901 s each on 16 vCPUs (AMD EPYC).", "a batch of HSE06 single points in our DFT code, 6 runs (110 atoms): 53 to 74 s each on 16 vCPUs (AMD EPYC)."]}